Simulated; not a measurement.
{"formula": "Ca2NiZn3Ga4", "space_group": "P-4m2", "property": "relaxed structure and formation energy", "method": {"name": "r²SCAN", "program": "dft", "known_error": "On alloys and other crystals with few anions or none in our tests, it missed measured formation enthalpies by 0.05 eV per atom and volumes by 1.5% on average. Its competing phases and elements may have used any of our builds. Put on one zero, their energies agreed within 0.13 meV per atom in nine of ten, but about one magnetic run in fifty ended in another state."}, "notes": ["A learned potential took the relaxation's first steps, and DFT finished it. No distortion of lower symmetry was looked for, except any that an order of spins or orbitals brings, so the crystal may be unstable against one.", "The hull is built from a list of measured and predicted phases of these elements, in the same method. Most of those were relaxed by a learned potential and then loosely by DFT, which in a few left the potential's cell as it was.", "In our tests the cohesive energies of 22 transition metals missed by 0.4 eV per atom on average, and a compound carries its elements' errors in proportion.", "The states at the Fermi level are averaged over about 0.1 eV.", "A label such as Zn1 counts that element's sites, in the structure's order.", "Our list of phases has no other structure of this formula, so none was compared."], "values": {"formation_energy_eV_per_atom": -0.381, "energy_above_hull_meV_per_atom": 69, "cohesive_energy_eV_per_atom": 2.84, "band_gap_eV": 0.0, "states_at_fermi_level_per_eV_per_atom": 0.41, "unenhanced_sommerfeld_coefficient_mJ_per_K2_per_mol_of_atoms": 0.97, "density_g_per_cm3": 5.6, "volume_Å3_per_atom": 18.22, "magnetic_order": "none", "dimensions_of_bonding": 3, "is_polar": false, "nearest_neighbours_Å": {"Ni–Ga": 2.44, "Zn–Ga": 2.44, "Ca–Zn": 3.19}, "neighbours": {"Ca": "6 Zn (4 at 3.19 and 2 at 3.28 Å), 8 Ga (4 at 3.20 and 4 at 3.42 Å) and 2 Ni at 3.28 Å", "Ni": "4 Ga at 2.44 Å, 4 Zn at 2.95 Å and 4 Ca at 3.28 Å [distorted cuboctahedron]", "Zn1": "4 Ga at 2.44 Å, 4 Ni at 2.95 Å and 4 Ca at 3.28 Å [distorted cuboctahedron]", "Zn2": "5 Ga (1 at 2.48 and 4 at 2.56 Å) and 4 Ca at 3.19 Å", "Ga1 and Ga2": "4 Zn at 2.56 Å, 4 Ga at 2.95 Å and 4 Ca at 3.42 Å [distorted cuboctahedron]", "Ga3": "2 Ni at 2.44 Å, 3 Zn (2 at 2.44 and 1 at 2.48 Å) and 4 Ca at 3.20 Å"}, "lowest_mixture_of_other_formulas": [{"formula": "CaGa2", "space_group": "P6_3/mmc", "share_of_atoms": 0.485, "formation_energy_eV_per_atom": -0.601, "structure_is_from": "the Materials Project"}, {"formula": "Ca2Ni3Zn14", "space_group": "R-3m", "share_of_atoms": 0.31, "formation_energy_eV_per_atom": -0.284, "structure_is_from": "our own calculations"}, {"formula": "Ni2Ga3", "space_group": "P-3m1", "share_of_atoms": 0.128, "formation_energy_eV_per_atom": -0.426, "structure_is_from": "the Materials Project"}, {"formula": "Ca4Zn51", "space_group": "R-3", "share_of_atoms": 0.077, "formation_energy_eV_per_atom": -0.196, "structure_is_from": "the Materials Project"}], "energy_above_that_mixture_meV_per_atom": 69}, "structure": {"cell": {"a": 4.165, "c": 10.501}, "sites": [["Ca", "2g", 0, 0.5, 0.2412], ["Ni", "1a", 0, 0, 0], ["Zn", "1b", 0.5, 0.5, 0], ["Zn", "2g", 0, 0.5, 0.642], ["Ga", "1c", 0.5, 0.5, 0.5], ["Ga", "1d", 0, 0, 0.5], ["Ga", "2g", 0, 0.5, 0.8782]], "relaxed_in": "r²SCAN", "before_relaxation": {"source": "a calculated one from the Alexandria database", "space_group": "P-4m2", "cell": {"a": 4.2, "c": 10.724}, "sites": [["Ca", "2g", 0, 0.5, 0.2394], ["Ni", "1a", 0, 0, 0], ["Zn", "1b", 0.5, 0.5, 0], ["Zn", "2g", 0, 0.5, 0.6439], ["Ga", "1c", 0.5, 0.5, 0.5], ["Ga", "1d", 0, 0, 0.5], ["Ga", "2g", 0, 0.5, 0.8771]]}}, "notes_on_the_results": {"notes": ["The formation energy is relative to fcc Ca, ferromagnetic fcc Ni, hcp Zn and α-Ga.", "No lower state came from starting with parallel or opposed spins."]}, "run_times": {"relaxation_and_ground_state": ["The learned potential PET-OMat, first guess at the structure, which DFT may not use (10 atoms): 10 s on 4 vCPUs (AMD EPYC).", "r²SCAN single point, 8 runs (10 atoms): from 7 s (196 k-points, light settings) to 25 s (196 k-points, spin-polarised, light settings) on 4 vCPUs, summing to 1.9 min.", "r²SCAN single point, 3 runs (20 atoms, spin-polarised, light settings): from 13 s (100 k-points) to 19 s (128 k-points) on 16 vCPUs (AMD EPYC), summing to 46 s.", "r²SCAN relaxation (10 atoms, 196 k-points, 5 steps): 15 s on 4 vCPUs (AMD EPYC).", "r²SCAN relaxation (10 atoms, 486 k-points, 5 steps): 14 s on 16 vCPUs (AMD EPYC).", "r²SCAN single point with band energies (10 atoms, 256 k-points, bands at 126 k-points): 13 s on 16 vCPUs (AMD EPYC).", "Together these used 29 vCPU-minutes."]}}